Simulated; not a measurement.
{"formula": "Rb3TaPo2S2", "space_group": "Fmm2", "property": "electric field gradients and quadrupole couplings", "method": {"name": "r²SCAN+rVV10", "program": "dft", "known_error": "In our tests on 74 crystals, 83 quadrupole couplings of various elements lay typically 10% from the measured ones, and within 25% four times in five, though small ones can be far off."}, "notes": ["The gradients are for atoms at rest. Vzz is the tensor's principal value of largest size. A coupling is the size of eQVzz/h, for the isotope's tabulated quadrupole moment Q (Stone, IAEA, INDC(NDS)-0833, 2021). A site's number counts its element's sites in the structure's order.", "Spin–orbit coupling is left out, which can move the gradients at and beside Ta and Po. In our tests it moved some heavy elements' by next to nothing, and Bi's in Bi₂Se₃ by over half.", "We haven't compared a gradient at Po with measurement, so the known error doesn't cover it.", "The remaining notes are on the crystal's structure and ground state.", "Nearly all the compounds of Po from which the hull is built are copies of like elements' compounds, so a missing competing phase is likelier than usual.", "Without spin–orbit coupling, the gap in r²SCAN+rVV10 of a compound of Pb, Bi or Po can be far wider than the real one, as it is in PbTe and Bi₂Te₃.", "With spin–orbit coupling a gap in r²SCAN+rVV10 is usually too narrow, so it needn't be nearer the real one than the gap without."], "caution": "Some of these results are doubtful; see the notes after them.", "values": {"sites": {"Rb1": {"Vzz_1e21_V_per_m2": -4.87, "asymmetry": 0.15, "Vzz_axis": "along c", "isotope": "87Rb", "quadrupole_coupling_size_MHz": 15.7, "highest_NQR_line_MHz": 7.89}, "Rb2": {"Vzz_1e21_V_per_m2": -4.57, "asymmetry": 0.1, "Vzz_axis": "at 28° to its shortest bond (to S)", "isotope": "87Rb", "quadrupole_coupling_size_MHz": 14.7, "highest_NQR_line_MHz": 7.38}, "Ta": {"Vzz_1e21_V_per_m2": -12.0, "asymmetry": 0.61, "isotope": "181Ta", "quadrupole_coupling_size_MHz": 918, "highest_NQR_line_MHz": 189}, "Po": {"Vzz_1e21_V_per_m2": -20.2, "asymmetry": 0.96}, "S": {"Vzz_1e21_V_per_m2": -1.89, "asymmetry": 0.71, "isotope": "33S", "quadrupole_coupling_size_MHz": 3.17, "highest_NQR_line_MHz": 1.72}}}, "structure": {"cell": {"a": 11.489, "b": 12.315, "c": 8.828}, "sites": [["Rb", "4a", 0, 0, 0], ["Rb", "8b", 0.25, 0.25, 0.1102], ["Ta", "4a", 0, 0, 0.5337], ["Po", "8c", 0, 0.1836, 0.3579], ["S", "8d", 0.1591, 0, 0.681]], "relaxed_in": "r²SCAN+rVV10", "starting_structure": "a guess, made by putting other elements into another crystal's structure, with its cell estimated from like compounds, by learned potentials and a fit to DFT's volumes"}, "ground_state": {"method": "r²SCAN+rVV10", "program": "dft", "energy_above_hull_meV_per_atom": 80, "magnetic_order": "none"}, "notes_on_the_results": {"notes": ["Where the asymmetry is near 1, Vzz's sign and axis say little."]}, "run_times": {"this_property": ["r²SCAN+rVV10 single point with electric field gradients (8 atoms, 5×5×5 k-mesh): 37 s on 4 vCPUs (Intel Xeon)."]}}